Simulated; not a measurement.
{"formula": "C13H15ClINO2", "space_group": "P-1", "property": "Bader charges", "method": {"name": "r²SCAN+rVV10, with Bader's analysis of the density", "program": "our DFT code", "known_error": "In our tests on over 100 crystals, our DFT code's and VASP's mean charges of an element differed by 0.01 e in the median, and by about 0.3 e at most, in perchlorates, where our DFT code's match a calculation with all the electrons."}, "notes": ["Sites are numbered by element in the order of the structure's list, and are given only where an element's atoms differ by 0.05 e or more.", "A Bader charge is not an oxidation state: in a salt it's usually smaller, and in an alloy it also counts how the atoms share the space.", "Our own script averages the atoms' charges, and gives any maximum of the density on a bond between two like atoms of a non-metal or metalloid to those atoms.", "The values leave out spin–orbit coupling."], "caution": "The crystal's structure or ground state is in some doubt; see the notes after the results.", "structure": {"cell": {"a": 7.879, "b": 9.724, "c": 9.831, "alpha": 98.51, "beta": 98, "gamma": 108.89}, "sites": [["C", "2i", 0.0162, 0.3615, 0.3136], ["C", "2i", 0.0123, 0.5439, 0.7759], ["C", "2i", 0.1005, 0.7884, 0.7238], ["C", "2i", 0.1488, 0.6001, 0.8933], ["C", "2i", 0.1552, 0.4094, 0.4395], ["C", "2i", 0.2364, 0.8379, 0.842], ["C", "2i", 0.273, 0.5502, 0.4886], ["C", "2i", 0.329, 0.2917, 0.1332], ["C", "2i", 0.3463, 0.1951, 0.2209], ["C", "2i", 0.4105, 0.6004, 0.6167], ["C", "2i", 0.435, 0.5045, 0.7053], ["C", "2i", 0.4368, 0.4421, 0.1705], ["C", "2i", 0.4767, 0.2494, 0.3447], ["H", "2i", 0.0686, 0.5735, 0.2469], ["H", "2i", 0.0858, 0.8657, 0.6583], ["H", "2i", 0.1609, 0.3229, 0.4962], ["H", "2i", 0.126, 0.1274, 0.6248], ["H", "2i", 0.1754, 0.5326, 0.9658], ["H", "2i", 0.2245, 0.0516, 0.5282], ["H", "2i", 0.2656, 0.6366, 0.4317], ["H", "2i", 0.26, 0.0787, 0.1944], ["H", "2i", 0.3312, 0.9514, 0.8726], ["H", "2i", 0.3533, 0.7824, 0.0187], ["H", "2i", 0.3538, 0.3871, 0.6775], ["H", "2i", 0.3687, 0.8509, 0.2478], ["H", "2i", 0.4225, 0.5183, 0.1034], ["H", "2i", 0.4336, 0.1541, 0.7454], ["H", "2i", 0.4926, 0.1738, 0.4123], ["O", "2i", 0.2471, 0.1301, 0.6106], ["O", "2i", 0.4553, 0.8377, 0.1894], ["N", "2i", 0.2584, 0.7438, 0.9242], ["I", "2i", 0.1395, 0.2127, 0.9414], ["Cl", "2i", 0.1515, 0.8643, 0.3603]], "relaxed_in": "r²SCAN+rVV10", "starting_structure": "a measured one from the Crystallography Open Database"}, "values": {"mean_charges_e": {"C": 0.04, "H": 0.26, "O": -1.26, "N": -1.39, "I": 0.14, "Cl": -0.76}, "charges_of_unlike_sites_e": {"C1": 0.01, "C2": 0.02, "C3": 0.02, "C4": 0.47, "C5": 0.0, "C6": 0.47, "C7": -0.04, "C8": -0.29, "C9": 0.0, "C10": 0.01, "C11": -0.04, "C12": -0.01, "C13": -0.03, "H1": 0.12, "H2": 0.11, "H3": 0.08, "H4": 0.6, "H5": 0.11, "H6": 0.6, "H7": 0.08, "H8": 0.09, "H9": 0.14, "H10": 0.55, "H11": 0.1, "H12": 0.6, "H13": 0.05, "H14": 0.64, "H15": 0.08}, "mean_basin_volumes_Å3": {"C": 10.7, "H": 4.9, "O": 20.4, "N": 13.6, "I": 42.3, "Cl": 34.4}}, "ground_state": {"method": "r²SCAN+rVV10", "program": "our DFT code", "energy_above_hull_meV_per_atom": 171, "magnetic_order": "none"}, "notes_on_the_results": {"notes": ["The remaining notes are on the crystal's structure and ground state.", "Its volume ends 6% smaller than in the measured structure from which it began. The calculation leaves out thermal and zero-point expansion.", "In our tests on crystals of molecules, so narrow a gap in r²SCAN+rVV10 was typically 25 to 40% narrower than HSE06's, which may itself be too narrow."]}, "run_times": {"this_property": ["Our DFT code, r²SCAN+rVV10 single point with Bader charges (66 atoms, 60 k-points): 23 s on 16 vCPUs (AMD EPYC)."]}}